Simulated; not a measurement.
{"formula": "Pt2AlO6", "space_group": "Pnnm", "property": "magnetic ground state among collinear orders", "method": {"name": "r²SCAN", "program": "dft", "known_error": "On oxides and halides that come out as metals without a U in our tests, it told rightly whether a magnet has a net moment or is an antiferromagnet in 25 of 44, and gave moments to 32 of 38 that have no magnetic order. Its competing phases and elements may have used any of our builds. Put on one zero, their energies agreed within 0.13 meV per atom in nine of ten, but about one magnetic run in fifty ended in another state."}, "notes": ["The moments are spins alone, and a site's is that within a sphere whose radius is about 0.4 of its atom's shortest bond.", "A label such as O1 counts that element's sites, in the structure's order.", "The values with spin–orbit coupling rest on a further run, with no atom moved and the spins started along c. All the others leave it out.", "Without a U, r²SCAN can turn an insulating oxide or halide with moments into a metal.", "r²SCAN can give a metal moments that are too large, or that the real one lacks, and can choose the wrong order."], "caution": "Some of these results are doubtful; see the notes after them.", "values": {"magnetic_order": "ferromagnetic", "kind_of_order_is_decided_in_this_method": false, "net_moment_μB_per_formula_unit": 1.0, "magnetisation_T": 0.12, "site_moments_μB": {"Pt": 0.14, "O1": 0.05, "O2": 0.13}, "spin_polarisation_at_fermi_level_percent": -98, "whole_band_gap_of_the_insulating_spin_eV": 1.48, "with_spin_orbit": {"net_spin_moment_μB_per_formula_unit": 0.82}, "without_it_on_the_same_k_points": {"net_spin_moment_μB_per_formula_unit": 1.0}, "list_of_orders": [{"order": "parallel spins", "energy_meV_per_magnetic_atom": 0}, {"order": "no moments", "energy_meV_per_magnetic_atom": 17.0}]}, "structure": {"cell": {"a": 4.303, "b": 5.029, "c": 8.646}, "sites": [["Pt", "4e", 0, 0, 0.178], ["Al", "2c", 0, 0.5, 0], ["O", "4g", 0.217, 0.176, 0], ["O", "8h", 0.2412, 0.6632, 0.1566]], "relaxed_in": "r²SCAN", "starting_structure": "a calculated one from the Alexandria database"}, "ground_state": {"method": "r²SCAN", "program": "dft", "energy_above_hull_meV_per_atom": 60}, "notes_on_the_results": {"notes": ["A rougher run with slight opposed spins ended close enough in energy to parallel spins that those may not be the lowest, so the kind of order isn't decided.", "By their coarse meshes of k-points, the list's energies can be several meV off.", "The polarisation is averaged over about 0.1 eV, and is negative since it favours the minority spin.", "This is the lowest state found from seven collinear starts. The list's distances and energies, per Pt, are from rougher runs with fewer k-points, on the structure relaxed from parallel spins. With the two compared states relaxed and with the full k-points, the best other state lies 19.7 meV per Pt higher. One rougher run, whose opposed spins are slight within the atomic spheres, ended 7.9 meV per Pt above parallel spins, and isn't counted among the other states. So parallel spins may lead by less or not at all.", "It is a half-metal, with its gap in the majority spin."]}}